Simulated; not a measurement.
{"formula": "Zn3PBr2F", "space_group": "Pm", "property": "spin–orbit splittings at the band edges", "method": {"name": "r²SCAN with spin–orbit coupling", "program": "dft", "known_error": "In our tests on 11 semiconductors with no atom heavier than tellurium, r²SCAN's split-off energies were typically 5% under the measured ones (in Carrier and Wei, arXiv:cond-mat/0403409), while its gaps are usually too narrow, and its spin splittings have had only one test against measurement (Sakano et al., arXiv:1205.3005)."}, "notes": ["The bands, and so the gap, were made self-consistent with spin–orbit coupling, with no atom moved.", "The remaining notes are on the crystal's structure and ground state.", "The gap in r²SCAN+rVV10 is typically 20 to 30% too narrow, by our tests."], "structure": {"cell": {"a": 6.433, "b": 3.988, "c": 6.893, "beta": 96.46}, "sites": [["Zn", "1a", 0, 0, 0], ["Zn", "1a", 0.4956, 0, 0.7491], ["Zn", "1b", 0.0287, 0.5, 0.5875], ["P", "1a", 0.1433, 0, 0.7153], ["Br", "1b", 0.0803, 0.5, 0.2174], ["Br", "1b", 0.6265, 0.5, 0.5585], ["F", "1a", 0.6969, 0, 0.9733]], "relaxed_in": "r²SCAN+rVV10", "starting_structure": "a calculated one, made by putting other elements into a structure from the Materials Project or the Crystallography Open Database and relaxing it with the learned potential PET-OMat"}, "values": {"r²SCAN_gap_without_the_coupling_eV": 2.22, "r²SCAN_gap_with_the_coupling_eV": 2.22, "valence_top_at": "Γ", "conduction_bottom_at": "Γ", "valence_spin_splitting_meV": 0, "valence_spin_splitting_coefficient_α_eV_Å": "under 0.05", "conduction_spin_splitting_meV": 0, "conduction_spin_splitting_coefficient_α_eV_Å": 0.06}, "ground_state": {"method": "r²SCAN+rVV10", "program": "dft", "energy_above_hull_meV_per_atom": 57, "magnetic_order": "none"}, "notes_on_the_results": {"notes": ["Without the coupling, neither edge is a threefold level that lies clear of the other bands, so no split-off energy is given.", "Spins at the valence edge: the band's two branches lie within 1 meV of each other. Near Γ they have no splitting that is linear in k, or one with a coefficient under 0.05 eV Å. The fit gives about 0.033, which is too small to be resolved here.", "Spins at the conduction edge: the band's two branches lie within 1 meV of each other. Near Γ they part by 2αk, with a linear coefficient α of 0.06 eV Å roughly along [1 0 1], under 0.05 along [0 1 0], and next to nothing at right angles to both. The spins circle round the point at right angles to k, in Rashba's pattern. Their component along any one axis makes up at most 67% of their squared length, with each direction of k weighted by its splitting squared. Rashba's pattern makes up 94% of the spins' squared length, with the same weights."]}, "run_times": {"this_property": ["r²SCAN single point, 2 runs (7 atoms): 6 s (54 k-points) and 17 s (240 k-points) on 4 vCPUs (Intel Xeon).", "r²SCAN single point with band energies, 2 runs (7 atoms, 54 k-points): 12 s (bands at 11 k-points) and 17 s (bands at 124 k-points) on 4 vCPUs (Intel Xeon).", "r²SCAN+SOC single point with band energies (7 atoms, 54 k-points, with a search for the band edges over many further k-points): 30 s on 16 vCPUs (Intel Xeon).", "Together these used 11 vCPU-minutes."]}}